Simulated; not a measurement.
{"formula": "Li4PbPtO6", "space_group": "C2", "property": "Bader charges", "method": {"name": "r²SCAN, with Bader's analysis of the density", "program": "our DFT code", "known_error": "In our tests on over 100 crystals, our DFT code's and VASP's mean charges of an element differed by 0.01 e in the median, and by about 0.3 e at most, in perchlorates, where our DFT code's match a calculation with all the electrons."}, "notes": ["A Bader charge is not an oxidation state: in a salt it's usually smaller, and in an alloy it also counts how the atoms share the space.", "Our own script averages the atoms' charges, and gives any maximum of the density on a bond between two like atoms of a non-metal or metalloid to those atoms.", "The values leave out spin–orbit coupling.", "The remaining notes are on the crystal's structure and ground state.", "In our tests on compounds of Rh, Ir, Pd, Pt or Au with oxygen or a halogen, the gap in r²SCAN was typically 30 to 50% narrower than HSE06's, which may itself be too wide."], "structure": {"cell": {"a": 5.323, "b": 9.426, "c": 5.14, "beta": 108.24}, "sites": [["Li", "2a", 0, 0, 0], ["Li", "2a", 0, 0.289, 0], ["Li", "2a", 0, 0.6154, 0], ["Li", "2b", 0, 0.4694, 0.5], ["Pb", "2b", 0, 0.8047, 0.5], ["Pt", "2b", 0, 0.1353, 0.5], ["O", "4c", 0.2256, 0.288, 0.7362], ["O", "4c", 0.2398, 0.1371, 0.2631], ["O", "4c", 0.2269, 0.9815, 0.7393]], "relaxed_in": "r²SCAN", "starting_structure": "a calculated one from the Open Quantum Materials Database"}, "values": {"mean_charges_e": {"Li": 0.91, "Pb": 2.02, "Pt": 1.53, "O": -1.2}, "mean_basin_volumes_Å3": {"Li": 3.2, "Pb": 13.7, "Pt": 12.2, "O": 14.0}}, "ground_state": {"method": "r²SCAN", "program": "our DFT code", "energy_above_hull_meV_per_atom": 0, "magnetic_order": "none"}, "run_times": {"this_property": ["Our DFT code, r²SCAN single point with Bader charges (12 atoms, 288 k-points): 41 s on 4 vCPUs (Intel Xeon)."]}}